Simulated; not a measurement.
{"material": "Ba on In₂AsP(001)", "family": "semiconductors under one contact", "design": {"semiconductor": "In2AsP", "face": "(001)", "contact": "Ba"}, "name": "Ba on In₂AsP(001)", "semiconductor": "In2AsP", "semiconductor_face": "(001)", "contact": "Ba", "contact_structure": "bcc", "contact_space_group": "Im-3m", "spin": "none, so any magnetic order is left out", "terminating_element": null, "segregated_element": null, "method": "Periodic cells of alternating semiconductor and contact, each with two interfaces and its own orientation of the contact, which takes the strain. The learned potential PET-MAD chose each cell's endings and arrangement. Our DFT code then relaxed all but the semiconductor's middle in r²SCAN (PAW, 480 eV). A barrier joins r²SCAN's Fermi level to the bulk's HSE06 band edges through the electrostatic potential in that middle, with spin–orbit coupling in the valence edge. It and the interface energy are means of the cell's two interfaces. The interface energy is against the bulk semiconductor and the strained contact, whose strain energy is the learned potential's, at the chemical potentials given, which are in the middle of any range that is left free, and against the pure element for any added atoms. That with no reservoir has each cell at the potentials that favour it least, of those that the two crystals allow with the difference between the two mixed elements held as given. A relaxation has settled once its forces are under 0.12 eV/Å and the next step promises under 0.03 eV, or once they are under 0.35 eV/Å and two steps have gained under 0.03 eV.", "check_against_measurements": {"summary": "The calculated electron barriers were compared with 84 published values, for cleanly laid metals and a few silicides on 16 semiconductors, and their difference between two semiconductors under one contact was 0.42 eV off (root mean square), or 0.38 eV without two partly finished cases. Diamond, SiC, GaN and ZnO were then set aside, as their barriers had been 0.6 to 1.2 eV off in separate checks of changing the contact, and on the other eleven it was 0.30 eV off, against 0.58 eV for predicting none, with barriers that were 0.16 eV too low on average, and nearly 0.4 eV on ZnS, ZnTe and CdTe. The difference between two contacts on one III–V crystal was worse than predicting none, and so was that between two nitrides or other such compounds on Si or Ge. On Ge, counting a later comparison, six of the seven contacts that were calculated under 0.35 eV measure 0.49 to 0.60. The ordered alloys, InAs, GaSb, AlSb, AlP, BP, BAs, BeTe, CdSe, the polar faces of CdS, compound contacts on any of these but Si and Ge, hole barriers, interface energies and the effect of changing the face are unchecked.", "properties": {"electron barrier": {"bar": "missed, with an error in a change of 0.42 eV, against a bar of 0.40 and 1.50 for predicting no change, once two partly finished cases are counted", "least_change_taken_as_resolved": "0.45 eV"}}, "failed": {"a barrier's change between two contacts on one III–V crystal": "an error in a change of 0.22 eV, against a bar of 0.40 and 0.17 for predicting no change", "a barrier's change between two nitrides or other such compounds on Si or Ge": "an error in a change of 0.36 eV, against a bar of 0.40 and 0.26 for predicting no change"}}, "notes": ["arsenic's chemical potential is against its layers as r²SCAN relaxed them, which lie much further apart than in grey arsenic", "every interface is clean and at 0 K; the search lets the outer 3 to 4 Å of each crystal mix, which for a reactive metal can take up most or all of the contact, as that may be only 11 Å thick", "the search is short and can miss the lowest arrangement, and the barriers have no image lowering or band bending", "the k-mesh is shifted to leave out the zone's centre, so states at a band's very edge aren't sampled; a negative barrier means that the Fermi level lies in the band, and its size is rough", "VASP supplied the band edges' small steps from the k-mesh to the true extrema, and the spin–orbit shift", "the two mixed elements' chemical potentials differ as the energies of formation of InAs and InP do, or as nearly as the contact allows", "In₂AsP is an ordered crystal, which stands for the alloy with equal parts"], "caution": "Some of these results are doubtful; see the notes after them.", "electron_barrier_eV": -0.26, "hole_barrier_eV": 1.01, "hse06_band_gap_eV": 0.75, "interface_energy_J_per_m2": -3.07, "interface_energy_with_no_reservoir_J_per_m2": -2.78, "values_are": "means over the cells", "cells_without_a_result": 0, "barrier_standard_error_eV": 0.14, "barrier_standard_error_is": "from the 0.14 eV by which such a contact's cells usually scatter", "chemical_potentials_against_the_elements_eV": {"In": -0.37, "As": -0.39, "P": -0.37, "Ba": 0.0}, "cells": [{"contact_face": "(100)", "contact_strains_percent": [-6.2, -6.3], "area_angstrom2": 90.2, "formula": "As28Ba22In44P25", "electron_barrier_eV": -0.26, "hole_barrier_eV": 1.01, "interface_energy_J_per_m2": -3.07, "k_mesh": [4, 4, 1], "largest_force_eV_per_angstrom": 0.04, "relaxation_settled": true, "thickest_mixed_layer_angstrom": 7.3, "contact_atoms": 22, "contact_atoms_over_3.6_angstrom_from_the_semiconductors": 0, "structure_from_the_learned_potential": {"lattice_angstrom": [[-8.495, 4.248, 0.0], [-4.247, -8.496, 0.0], [-4.775, -2.443, 40.592]], "species": ["P", "P", "P", "As", "Ba", "As", "Ba", "Ba", "Ba", "Ba", "P", "P", "Ba", "Ba", "In", "In", "In", "In", "In", "As", "As", "As", "As", "As", "In", "In", "In", "In", "In", "P", "P", "P", "P", "P", "In", "In", "In", "In", "In", "As", "As", "As", "As", "As", "In", "In", "In", "In", "In", "P", "P", "P", "P", "P", "In", "In", "In", "In", "In", "As", "As", "As", "As", "As", "In", "In", "In", "In", "In", "P", "P", "P", "P", "P", "In", "In", "In", "In", "In", "As", "As", "As", "As", "As", "In", "In", "In", "In", "In", "P", "P", "P", "P", "P", "In", "In", "In", "Ba", "Ba", "Ba", "In", "As", "Ba", "As", "Ba", "As", "Ba", "As", "Ba", "Ba", "Ba", "Ba", "Ba", "As", "As", "Ba", "Ba", "Ba", "Ba"], "cartesian_positions_angstrom": [[-7.557, 1.864, -19.852], [-10.535, -1.675, -18.29], [-3.844, -0.181, -16.937], [-6.312, -4.211, -17.061], [-8.519, 2.088, -16.713], [-5.475, 1.297, -16.009], [-9.346, -3.52, -15.733], [-3.354, -5.233, -15.354], [-5.853, -1.692, -14.661], [-6.896, -6.719, -14.546], [-12.516, -4.09, -14.656], [-8.821, -0.228, -14.594], [-6.633, 2.078, -13.026], [-1.709, -2.123, -12.937], [-8.339, -4.096, -12.237], [-4.412, -4.237, -12.115], [-4.099, -7.259, -12.152], [-8.618, -1.204, -12.131], [-4.261, -0.209, -11.939], [-10.61, -4.182, -10.648], [-6.521, -0.033, -10.549], [-1.971, 0.053, -10.569], [-10.608, -0.05, -10.606], [-6.417, -4.253, -10.423], [-6.396, 2.173, -8.991], [-10.618, -2.129, -8.947], [-6.376, -6.378, -8.922], [-6.374, -2.122, -8.923], [-2.094, -2.146, -8.978], [-8.495, -6.372, -7.501], [-8.495, -2.124, -7.501], [-4.247, -6.372, -7.501], [-4.247, -2.124, -7.501], [-8.495, 2.124, -7.501], [-8.495, -4.248, -6.048], [-8.495, 0.0, -6.048], [-4.247, -4.248, -6.048], [-4.247, 0.0, -6.048], [0.0, 0.0, -6.048], [-10.618, -4.248, -4.501], [-10.618, 0.0, -4.501], [-6.371, -4.248, -4.501], [-6.371, 0.0, -4.501], [-2.124, 0.0, -4.501], [-6.371, 2.124, -2.952], [-10.618, -2.124, -2.952], [-6.371, -6.372, -2.952], [-6.371, -2.124, -2.952], [-2.124, -2.124, -2.952], [-8.495, -6.372, -1.5], [-8.495, -2.124, -1.5], [-4.247, -6.372, -1.5], [-4.247, -2.124, -1.5], [-8.495, 2.124, -1.5], [-8.495, -4.248, -0.047], [-8.495, 0.0, -0.047], [-4.247, -4.248, -0.047], [-4.247, 0.0, -0.047], [0.0, 0.0, -0.047], [-10.618, -4.248, 1.5], [-10.618, 0.0, 1.5], [-6.371, -4.248, 1.5], [-6.371, 0.0, 1.5], [-2.124, 0.0, 1.5], [-6.371, 2.124, 3.048], [-10.618, -2.124, 3.048], [-6.371, -6.372, 3.048], [-6.371, -2.124, 3.048], [-2.124, -2.124, 3.048], [-8.495, -6.372, 4.501], [-8.495, -2.124, 4.501], [-4.247, -6.372, 4.501], [-4.247, -2.124, 4.501], [-8.495, 2.124, 4.501], [-8.495, -4.248, 5.954], [-8.495, 0.0, 5.954], [-4.247, -4.248, 5.954], [-4.247, 0.0, 5.954], [0.0, 0.0, 5.954], [-10.618, -4.248, 7.501], [-10.618, 0.0, 7.501], [-6.371, -4.248, 7.501], [-6.371, 0.0, 7.501], [-2.124, 0.0, 7.501], [-6.345, 2.116, 9.031], [-10.742, -2.114, 9.029], [-6.446, -6.369, 9.048], [-6.248, -2.107, 9.049], [-2.194, -2.143, 9.06], [-8.48, 2.053, 10.458], [-4.209, -2.349, 10.615], [-4.388, -6.369, 10.624], [-8.519, -6.226, 10.662], [-8.441, -1.957, 10.613], [-9.688, -4.094, 11.467], [-12.477, -4.31, 11.966], [-7.295, 0.249, 12.005], [-6.248, -4.041, 12.139], [-10.768, -0.537, 12.367], [-3.449, -0.096, 12.558], [-9.032, 2.213, 13.918], [-5.916, -3.937, 15.36], [-4.831, -7.099, 15.424], [-10.224, -1.708, 15.42], [-7.012, -0.69, 15.74], [-3.736, 0.264, 15.744], [-9.216, -5.033, 15.609], [-8.171, 2.545, 16.366], [-2.915, -2.94, 16.164], [-10.055, -1.988, 18.581], [-7.676, 2.263, 19.315], [-6.1, -3.887, 18.659], [-3.796, 0.383, 18.921], [-6.968, -0.824, 19.406], [-9.078, -5.028, 19.061], [-8.378, -5.404, 22.074], [-5.546, -1.197, 22.28], [-3.647, -7.577, 22.386], [-0.842, -4.258, 21.825]]}, "structure_relaxed_in_r2scan": {"lattice_angstrom": [[-8.495, 4.248, 0.0], [-4.247, -8.496, 0.0], [-4.737, -2.477, 40.642]], "species": ["P", "P", "P", "As", "Ba", "As", "Ba", "Ba", "Ba", "Ba", "P", "P", "Ba", "Ba", "In", "In", "In", "In", "In", "As", "As", "As", "As", "As", "In", "In", "In", "In", "In", "P", "P", "P", "P", "P", "In", "In", "In", "In", "In", "As", "As", "As", "As", "As", "In", "In", "In", "In", "In", "P", "P", "P", "P", "P", "In", "In", "In", "In", "In", "As", "As", "As", "As", "As", "In", "In", "In", "In", "In", "P", "P", "P", "P", "P", "In", "In", "In", "In", "In", "As", "As", "As", "As", "As", "In", "In", "In", "In", "In", "P", "P", "P", "P", "P", "In", "In", "In", "Ba", "Ba", "Ba", "In", "As", "Ba", "As", "Ba", "As", "Ba", "As", "Ba", "Ba", "Ba", "Ba", "Ba", "As", "As", "Ba", "Ba", "Ba", "Ba"], "cartesian_positions_angstrom": [[-7.575, 1.902, -19.834], [-10.518, -1.706, -18.288], [-3.85, -0.202, -16.932], [-6.3, -4.248, -17.039], [-8.51, 2.078, -16.697], [-5.463, 1.26, -16.022], [-9.332, -3.514, -15.765], [-3.35, -5.264, -15.376], [-5.852, -1.715, -14.651], [-6.882, -6.701, -14.566], [-12.492, -4.109, -14.631], [-8.817, -0.238, -14.577], [-6.602, 2.069, -13.029], [-1.746, -2.12, -12.946], [-8.342, -4.092, -12.225], [-4.419, -4.258, -12.142], [-4.098, -7.281, -12.124], [-8.637, -1.195, -12.11], [-4.259, -0.186, -11.924], [-10.602, -4.192, -10.627], [-6.535, -0.03, -10.55], [-1.962, 0.052, -10.564], [-10.633, -0.046, -10.588], [-6.407, -4.245, -10.42], [-6.396, 2.16, -8.992], [-10.619, -2.132, -8.947], [-6.378, -6.374, -8.934], [-6.368, -2.119, -8.933], [-2.092, -2.14, -8.984], [-8.495, -6.372, -7.501], [-8.495, -2.124, -7.501], [-4.247, -6.372, -7.501], [-4.247, -2.124, -7.501], [-8.495, 2.124, -7.501], [-8.495, -4.248, -6.048], [-8.495, 0.0, -6.048], [-4.247, -4.248, -6.048], [-4.247, 0.0, -6.048], [0.0, 0.0, -6.048], [-10.618, -4.248, -4.501], [-10.618, 0.0, -4.501], [-6.371, -4.248, -4.501], [-6.371, 0.0, -4.501], [-2.124, 0.0, -4.501], [-6.371, 2.124, -2.952], [-10.618, -2.124, -2.952], [-6.371, -6.372, -2.952], [-6.371, -2.124, -2.952], [-2.124, -2.124, -2.952], [-8.495, -6.372, -1.5], [-8.495, -2.124, -1.5], [-4.247, -6.372, -1.5], [-4.247, -2.124, -1.5], [-8.495, 2.124, -1.5], [-8.495, -4.248, -0.047], [-8.495, 0.0, -0.047], [-4.247, -4.248, -0.047], [-4.247, 0.0, -0.047], [0.0, 0.0, -0.047], [-10.618, -4.248, 1.5], [-10.618, 0.0, 1.5], [-6.371, -4.248, 1.5], [-6.371, 0.0, 1.5], [-2.124, 0.0, 1.5], [-6.371, 2.124, 3.048], [-10.618, -2.124, 3.048], [-6.371, -6.372, 3.048], [-6.371, -2.124, 3.048], [-2.124, -2.124, 3.048], [-8.495, -6.372, 4.501], [-8.495, -2.124, 4.501], [-4.247, -6.372, 4.501], [-4.247, -2.124, 4.501], [-8.495, 2.124, 4.501], [-8.495, -4.248, 5.954], [-8.495, 0.0, 5.954], [-4.247, -4.248, 5.954], [-4.247, 0.0, 5.954], [0.0, 0.0, 5.954], [-10.618, -4.248, 7.501], [-10.618, 0.0, 7.501], [-6.371, -4.248, 7.501], [-6.371, 0.0, 7.501], [-2.124, 0.0, 7.501], [-6.341, 2.113, 9.033], [-10.738, -2.099, 9.036], [-6.423, -6.369, 9.053], [-6.246, -2.108, 9.067], [-2.183, -2.141, 9.083], [-8.463, 2.075, 10.448], [-4.202, -2.367, 10.612], [-4.364, -6.344, 10.606], [-8.505, -6.239, 10.632], [-8.469, -1.97, 10.593], [-9.695, -4.12, 11.451], [-12.511, -4.283, 11.97], [-7.331, 0.252, 11.999], [-6.256, -4.034, 12.14], [-10.771, -0.603, 12.445], [-3.5, -0.097, 12.576], [-9.028, 2.183, 13.904], [-5.936, -3.958, 15.354], [-4.87, -7.128, 15.447], [-10.261, -1.728, 15.475], [-7.039, -0.702, 15.743], [-3.785, 0.28, 15.763], [-9.23, -5.015, 15.639], [-8.154, 2.541, 16.348], [-2.937, -2.917, 16.14], [-10.058, -1.974, 18.614], [-7.711, 2.265, 19.295], [-6.108, -3.911, 18.68], [-3.872, 0.408, 18.908], [-6.959, -0.826, 19.41], [-9.114, -4.997, 19.159], [-8.343, -5.445, 22.12], [-5.502, -1.227, 22.252], [-3.595, -7.623, 22.386], [-0.791, -4.295, 21.856]]}}], "notes_on_the_results": {"notes": ["in cell 1 the two interfaces together are rich in the semiconductor's anions, as the search could choose among a face's endings and add atoms; a real contact with fewer to draw on could have another barrier", "in cell 1 none of the contact's atoms is clear of the semiconductor's, so the Fermi level is the reacted layer's, which needn't be a metal", "at electron barriers under 0.10 eV the Fermi level is inside r²SCAN's own conduction band, whose electrons may hold the barrier up", "in its cell the two crystals have mixed, so the interface isn't abrupt: the barrier there is that of the mixed layer found, and not of the contact's own crystal and face, and the interface energy includes the heat of that reaction, as far as this thin cell and short search let it go", "the search could add or remove atoms at the chemical potentials given, as if from a reservoir, and the interface energy includes what that gained; had the two crystals been their only source, with pure elements left over or the alloy's proportions shifted, the same cells would give −2.78 J/m², or less if those elements reacted in turn", "in cell 1 the thin contact has sheared, changed its structure or lost its order, as most atoms in its middle have left its crystal's sites, and the interface energy includes what that gained", "along (001) this ordered alloy is a stack of pure planes, and the search tried only three of each face's four endings, so which parent compound's layer meets the contact, and a surplus of up to a plane, may come from that limit or from only a slight preference"]}, "run_times": ["structure search with the learned potential PET-MAD, 2 runs (119 to 147 atoms): 686 to 692 s each on 16 vCPUs (AMD EPYC).", "r²SCAN relaxation in our DFT code (119 atoms): 189 s on 16 vCPUs (AMD EPYC).", "r²SCAN single point in our DFT code (119 atoms): 400 s on 60 vCPUs (Intel Xeon)."]}